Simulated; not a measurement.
{"material": "amorphous B₂Sr₂O₅ on 4H-SiC", "family": "amorphous insulators on GaN and silicon carbide", "design": {"channel": "4H-SiC", "host": "Sr", "guest": "B", "share": 0.5, "nitrogen": 0}, "what": "one cell of amorphous B₂Sr₂O₅", "formula": "Sr26B26O65", "method": "Quenched from the melt with the learned potential PET-MAD, which also gave the vibrations, and relaxed with its cell in r²SCAN (our DFT code). The gap with vibrations is from one snapshot, so its difference from the gap at rest is noisy. A gap is at Γ. It passes over one filled level for every 20 anions, and up to as many empty ones that are spread over fewer than ten atoms. The optical permittivity is from r²SCAN in VASP.", "check_against_measurements": {"summary": "Barriers for holes were compared with 18 photoemission values from three groups, mostly of simple oxides on GaN. A change of insulator within one group's values was 0.63 eV off, against 1.03 eV for predicting no change, but among the metal oxides alone it was hardly better than predicting no change. Barriers for electrons failed the same check (1.6 eV off, no better than no change), and oxynitrides, the interface's own dipole and the other properties are unchecked.", "properties": {"barrier for holes": {"bar": "missed, with an error in a change of 0.63 eV, where 0.5 was allowed and predicting no change gives 1.03", "least_change_taken_as_resolved": "0.65 eV"}}, "failed": {"barrier for electrons": "an error in a change of 1.63 eV, against a bar of 0.50 and 1.60 for predicting no change"}}, "known_limit": "Against 12 measured cases on GaN and SiC, ten of this method's conduction edges were within about 0.8 eV, as often high as low. MgO's was about 3 eV too low, and that of an oxide of Al and Ti 1.5 eV too high. So a change in the barrier for electrons between insulators was no better than predicting none.", "caveats": ["By our own rule, a cell is partly crystallised if its cations' strongest Bragg peak is over half a perfect crystal's. Glassy ones have 0.15 to 0.4 of it, and some lie between.", "The hybrid's gaps of these glasses can miss those of real films by about 2 eV either way. Silica's is 9.9 eV against a measured 8.9 (Afanas'ev and Stesmans, 2000), and MgO's barriers on GaN are 2.3 eV for holes and 0.1 for electrons, against a measured 1.2 and 2.8 (Supardan and colleagues, 2019)."], "quench_ps": 14.1, "partly_crystallised": false, "density_g_cm3": 3.429, "optical_permittivity_zz": 2.576, "gap_ev": {"r2scan": 4.075, "hse06": 5.173, "dielectric_dependent_pbe0": 7.229, "dielectric_dependent_pbe0_with_vibrations": 6.889}, "cations": {"B": {"anions_around": 3.0, "median_bond_angstrom": 1.375}, "Sr": {"anions_around": 6.769, "median_bond_angstrom": 2.56}}, "largest_force_left_ev_angstrom": 0.059, "structure_from_learned_potential": {"lattice_angstrom": [[12.149, 0.0, 0.0], [0.0, 12.149, 0.0], [0.0, 0.0, 12.149]], "sites_fractional": [["O", 0.6697, 0.3856, 0.632], ["B", 0.5069, 0.706, 0.7221], ["Sr", 0.4493, 0.9927, 0.9629], ["O", 0.6204, 0.0678, 0.6601], ["B", 0.9814, 0.3763, 0.2797], ["O", 0.5926, 0.9113, 0.0905], ["Sr", 0.1742, 0.7522, 0.4886], ["Sr", 0.9097, 0.2139, 0.5156], ["Sr", 0.0819, 0.1739, 0.2586], ["Sr", 0.7266, 0.383, 0.9597], ["O", 0.5374, 0.7065, 0.6123], ["B", 0.6428, 0.5676, 0.137], ["O", 0.3856, 0.9679, 0.4176], ["Sr", 0.993, 0.3645, 0.7936], ["O", 0.2202, 0.681, 0.6861], ["O", 0.6091, 0.1794, 0.2806], ["B", 0.9214, 0.1838, 0.0284], ["B", 0.52, 0.8263, 0.1131], ["O", 0.0527, 0.6605, 0.2121], ["Sr", 0.0054, 0.5041, 0.518], ["O", 0.1704, 0.0564, 0.7401], ["O", 0.8869, 0.4948, 0.9004], ["O", 0.8682, 0.3817, 0.6255], ["O", 0.7175, 0.9571, 0.318], ["O", 0.1939, 0.2423, 0.8014], ["Sr", 0.5441, 0.256, 0.7174], ["O", 0.7889, 0.9218, 0.9538], ["O", 0.3261, 0.9409, 0.6995], ["Sr", 0.3252, 0.5086, 0.6484], ["O", 0.5599, 0.1453, 0.885], ["O", 0.9802, 0.8568, 0.9533], ["Sr", 0.1984, 0.5114, 0.2229], ["O", 0.9331, 0.0152, 0.8598], ["O", 0.0949, 0.5289, 0.6993], ["O", 0.4043, 0.5274, 0.4562], ["O", 0.3104, 0.6551, 0.3366], ["Sr", 0.1001, 0.0432, 0.9694], ["B", 0.1399, 0.1673, 0.7315], ["Sr", 0.3199, 0.7628, 0.8442], ["O", 0.6976, 0.9618, 0.5138], ["Sr", 0.4941, 0.9113, 0.6044], ["Sr", 0.9897, 0.9742, 0.6749], ["B", 0.9855, 0.7448, 0.9357], ["B", 0.083, 0.9785, 0.4396], ["O", 0.8681, 0.8194, 0.6771], ["B", 0.2851, 0.3177, 0.7825], ["B", 0.7169, 0.0122, 0.4115], ["Sr", 0.1871, 0.3253, 0.0194], ["O", 0.4958, 0.7995, 0.2206], ["O", 0.2081, 0.5452, 0.4637], ["O", 0.8648, 0.6711, 0.2641], ["O", 0.9518, 0.1085, 0.1121], ["B", 0.5281, 0.2117, 0.9733], ["O", 0.4602, 0.7833, 0.0263], ["O", 0.3523, 0.3049, 0.6952], ["B", 0.29, 0.9992, 0.3751], ["B", 0.7651, 0.6367, 0.3109], ["O", 0.3264, 0.4059, 0.128], ["O", 0.0881, 0.7001, 0.9448], ["O", 0.7087, 0.3691, 0.1614], ["O", 0.5206, 0.8038, 0.7821], ["B", 0.6984, 0.1989, 0.3391], ["B", 0.769, 0.3554, 0.6766], ["O", 0.2806, 0.0824, 0.2921], ["B", 0.1524, 0.6143, 0.993], ["B", 0.2606, 0.987, 0.7735], ["O", 0.8784, 0.4209, 0.2456], ["O", 0.0041, 0.6799, 0.4037], ["O", 0.4927, 0.1606, 0.0681], ["O", 0.2897, 0.4015, 0.8552], ["Sr", 0.416, 0.507, 0.9772], ["O", 0.8159, 0.0689, 0.6316], ["Sr", 0.8481, 0.8051, 0.4707], ["O", 0.0343, 0.7222, 0.711], ["B", 0.9812, 0.6719, 0.2959], ["B", 0.7126, 0.0383, 0.606], ["O", 0.5334, 0.3253, 0.9622], ["Sr", 0.7007, 0.5817, 0.6162], ["Sr", 0.5226, 0.6424, 0.3439], ["O", 0.1096, 0.5175, 0.0224], ["O", 0.2646, 0.962, 0.8837], ["B", 0.2771, 0.0603, 0.175], ["O", 0.6901, 0.5854, 0.2437], ["B", 0.8939, 0.9298, 0.9198], ["B", 0.3091, 0.5724, 0.4198], ["O", 0.0589, 0.3675, 0.1995], ["B", 0.8414, 0.5909, 0.8684], ["O", 0.0306, 0.8962, 0.4936], ["B", 0.7801, 0.3591, 0.2419], ["O", 0.7307, 0.6548, 0.4147], ["O", 0.8898, 0.6417, 0.6022], ["O", 0.8875, 0.6907, 0.9196], ["O", 0.9993, 0.3413, 0.3835], ["Sr", 0.5031, 0.3325, 0.1787], ["O", 0.2598, 0.6451, 0.0114], ["O", 0.0504, 0.1944, 0.6745], ["Sr", 0.3037, 0.7702, 0.1654], ["O", 0.7363, 0.1254, 0.4207], ["O", 0.4555, 0.6177, 0.7733], ["O", 0.8103, 0.1957, 0.0068], ["O", 0.3314, 0.9699, 0.1396], ["Sr", 0.9203, 0.5538, 0.0938], ["O", 0.772, 0.2854, 0.3305], ["O", 0.7705, 0.2967, 0.7747], ["B", 0.1163, 0.6384, 0.703], ["O", 0.1912, 0.9454, 0.4014], ["O", 0.7502, 0.6061, 0.8091], ["B", 0.9253, 0.7242, 0.668], ["O", 0.2154, 0.1295, 0.1138], ["Sr", 0.7562, 0.0345, 0.1246], ["O", 0.5351, 0.5389, 0.1439], ["Sr", 0.7561, 0.1055, 0.83], ["O", 0.042, 0.0794, 0.4249], ["Sr", 0.5074, 0.0067, 0.2581], ["Sr", 0.6686, 0.7556, 0.9246], ["O", 0.703, 0.5863, 0.0455], ["O", 0.0031, 0.2344, 0.968]]}, "structure_after_r2scan": {"lattice_angstrom": [[11.746, -0.014, -0.015], [-0.014, 12.325, 0.032], [-0.015, 0.032, 12.041]], "sites_fractional": [["O", 0.6555, 0.3854, 0.6456], ["B", 0.5073, 0.7246, 0.7043], ["Sr", 0.4494, 0.9854, 0.9591], ["O", 0.6117, 0.0722, 0.6627], ["B", 0.991, 0.387, 0.3009], ["O", 0.5959, 0.9051, 0.0906], ["Sr", 0.1769, 0.7621, 0.511], ["Sr", 0.9226, 0.2202, 0.5211], ["Sr", 0.0869, 0.182, 0.2584], ["Sr", 0.7305, 0.358, 0.9762], ["O", 0.5383, 0.7337, 0.593], ["B", 0.6272, 0.5724, 0.1263], ["O", 0.3889, 0.9708, 0.4123], ["Sr", 0.9838, 0.3612, 0.7986], ["O", 0.2159, 0.6589, 0.7052], ["O", 0.6013, 0.1924, 0.3196], ["B", 0.9213, 0.168, 0.0363], ["B", 0.5132, 0.8275, 0.115], ["O", 0.0757, 0.6705, 0.2068], ["Sr", 0.9905, 0.5124, 0.5144], ["O", 0.1798, 0.0587, 0.7122], ["O", 0.8744, 0.4867, 0.9154], ["O", 0.8598, 0.3798, 0.6293], ["O", 0.7276, 0.9554, 0.3152], ["O", 0.2, 0.226, 0.8162], ["Sr", 0.537, 0.2501, 0.7254], ["O", 0.7926, 0.9027, 0.9345], ["O", 0.2797, 0.8998, 0.6613], ["Sr", 0.3233, 0.4989, 0.6533], ["O", 0.5541, 0.1459, 0.8995], ["O", 0.9927, 0.8479, 0.9421], ["Sr", 0.2067, 0.5109, 0.2351], ["O", 0.9422, 0.0073, 0.8533], ["O", 0.0759, 0.5175, 0.7052], ["O", 0.4064, 0.5351, 0.4672], ["O", 0.3036, 0.6629, 0.3525], ["Sr", 0.1161, 0.041, 0.9641], ["B", 0.1448, 0.1646, 0.7322], ["Sr", 0.3168, 0.7524, 0.8496], ["O", 0.6892, 0.9859, 0.5041], ["Sr", 0.4804, 0.925, 0.5935], ["Sr", 0.9872, 0.9788, 0.6607], ["B", 0.9973, 0.7363, 0.9395], ["B", 0.0849, 0.9788, 0.429], ["O", 0.8656, 0.823, 0.6644], ["B", 0.2862, 0.3064, 0.7875], ["B", 0.7307, 0.0211, 0.4018], ["Sr", 0.185, 0.326, 0.0221], ["O", 0.4797, 0.8113, 0.2228], ["O", 0.2035, 0.5484, 0.4792], ["O", 0.8829, 0.7118, 0.2406], ["O", 0.9675, 0.0926, 0.1128], ["B", 0.5261, 0.2016, 0.9968], ["O", 0.456, 0.7826, 0.0258], ["O", 0.342, 0.296, 0.6907], ["B", 0.2921, 0.9956, 0.362], ["B", 0.7717, 0.6708, 0.2603], ["O", 0.3271, 0.397, 0.1427], ["O", 0.1061, 0.6957, 0.9422], ["O", 0.7449, 0.39, 0.1766], ["O", 0.5086, 0.8169, 0.772], ["B", 0.706, 0.2108, 0.3538], ["B", 0.7601, 0.3522, 0.6839], ["O", 0.2887, 0.0766, 0.2772], ["B", 0.1605, 0.6066, 0.9987], ["B", 0.2507, 0.9688, 0.7423], ["O", 0.8882, 0.4504, 0.3044], ["O", 0.0085, 0.6861, 0.3967], ["O", 0.4946, 0.1441, 0.0898], ["O", 0.3008, 0.3896, 0.859], ["Sr", 0.4253, 0.4948, 0.995], ["O", 0.8124, 0.0812, 0.6294], ["Sr", 0.839, 0.8028, 0.4544], ["O", 0.0261, 0.71, 0.6933], ["B", 0.9965, 0.6899, 0.286], ["B", 0.706, 0.0511, 0.6021], ["O", 0.5324, 0.3136, 0.9962], ["Sr", 0.6767, 0.5774, 0.6338], ["Sr", 0.5175, 0.6653, 0.3583], ["O", 0.1087, 0.5129, 0.0214], ["O", 0.2745, 0.9555, 0.8526], ["B", 0.2711, 0.0621, 0.1599], ["O", 0.7232, 0.6383, 0.1601], ["B", 0.9022, 0.9169, 0.9052], ["B", 0.306, 0.5796, 0.4339], ["O", 0.0445, 0.3792, 0.2018], ["B", 0.8447, 0.5867, 0.8795], ["O", 0.0242, 0.8999, 0.4802], ["B", 0.7922, 0.3838, 0.2755], ["O", 0.7236, 0.6675, 0.3598], ["O", 0.863, 0.6467, 0.5885], ["O", 0.8992, 0.6767, 0.9407], ["O", 0.0292, 0.3397, 0.3945], ["Sr", 0.5078, 0.3348, 0.2043], ["O", 0.27, 0.6313, 0.0276], ["O", 0.0505, 0.1998, 0.6831], ["Sr", 0.2798, 0.7735, 0.1746], ["O", 0.775, 0.1269, 0.3967], ["O", 0.4767, 0.6259, 0.7513], ["O", 0.8044, 0.1663, 0.0211], ["O", 0.2974, 0.9657, 0.1133], ["Sr", 0.9238, 0.5405, 0.1086], ["O", 0.7657, 0.3091, 0.3589], ["O", 0.7649, 0.2903, 0.7813], ["B", 0.1058, 0.6234, 0.7066], ["O", 0.1904, 0.9395, 0.382], ["O", 0.763, 0.6153, 0.809], ["B", 0.9114, 0.7233, 0.6551], ["O", 0.2198, 0.1447, 0.1062], ["Sr", 0.7869, 0.9861, 0.1216], ["O", 0.5442, 0.541, 0.1969], ["Sr", 0.7544, 0.0962, 0.8338], ["O", 0.0559, 0.0838, 0.4261], ["Sr", 0.5154, 0.0179, 0.2528], ["Sr", 0.6542, 0.7437, 0.9239], ["O", 0.6273, 0.5533, 0.015], ["O", 0.9936, 0.2327, 0.9754]]}, "run_times": ["r²SCAN and HSE06 on the channel's crystal in our DFT code (8 atoms): 8 s on 16 vCPUs (Intel Xeon).", "melt, quench and vibrations of the glass with PET-MAD, 6 runs (117 atoms): 2,378 to 2,568 s each on 4 vCPUs (AMD EPYC).", "r²SCAN relaxation of the glass in our DFT code, 6 runs (117 atoms): 240 to 799 s each on 16 vCPUs (AMD EPYC, Intel Xeon).", "levels of the glass in our DFT code, once with HSE06 and twice with dielectric-dependent PBE0, 6 runs (117 atoms): 255 to 711 s each on 16 vCPUs (AMD EPYC, Intel Xeon).", "melt and quench of the insulator on the channel with PET-MAD, 10 runs (288 atoms): 840 to 2,467 s each on 16 vCPUs (AMD EPYC, Intel Xeon).", "r²SCAN relaxation of the stack in our DFT code, 10 runs (384 atoms): 297 to 663 s each on 16 vCPUs (AMD EPYC, Intel Xeon)."]}